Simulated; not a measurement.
{"formula": "V5CrGe2", "space_group": "P-4m2", "property": "electric field gradients and quadrupole couplings", "method": {"name": "r²SCAN", "program": "dft", "known_error": "In our tests on 74 crystals, none a known magnet or with a U, 83 quadrupole couplings lay typically 10% from the measured ones, but small ones can be far off, and in four salts with nearly degenerate d orbitals Fe's Mössbauer splittings were mostly 1.6 to 3 times too large."}, "notes": ["The gradients are for atoms at rest. Vzz is the tensor's principal value of largest size. A coupling is the size of eQVzz/h, for the isotope's tabulated quadrupole moment Q (Stone, IAEA, INDC(NDS)-0833, 2021). A site's number counts its element's sites in the structure's order.", "The gradients are those of the magnetic state, whose order, uneven filling of the orbitals or slight distortion can give a site a gradient or an asymmetry that the structure's symmetry forbids. Where it makes a site's atoms differ, the largest is given. An NQR line leaves out the hyperfine field of that order, which would split it.", "The remaining notes are on the crystal's structure and ground state.", "r²SCAN puts the magnetic metals Cr, Fe and Co too low in energy beside many of their compounds, so one that has been made can seem unstable, most of all where that element is among its competing phases.", "r²SCAN can give a metal moments that are too large, or that the real one lacks, and can choose the wrong order."], "caution": "Some of these results are doubtful; see the notes after them.", "values": {"sites": {"V1": {"Vzz_1e21_V_per_m2": 0.74, "asymmetry": 0.0, "Vzz_axis": "along c (towards a neighbouring Cr)", "isotope": "51V", "quadrupole_coupling_size_MHz": 0.928, "highest_NQR_line_MHz": 0.199}, "V2": {"Vzz_1e21_V_per_m2": 1.12, "asymmetry": 0.88, "Vzz_axis": "at 15° to its shortest bond (to V)", "isotope": "51V", "quadrupole_coupling_size_MHz": 1.41, "highest_NQR_line_MHz": 0.276}, "Cr": {"Vzz_1e21_V_per_m2": 1.09, "asymmetry": 0.0, "isotope": "53Cr", "quadrupole_coupling_size_MHz": 3.95, "highest_NQR_line_MHz": 1.97}, "Ge": {"Vzz_1e21_V_per_m2": 1.16, "asymmetry": 0.65, "isotope": "73Ge", "quadrupole_coupling_size_MHz": 5.52, "highest_NQR_line_MHz": 0.887}}}, "structure": {"cell": {"a": 4.718, "c": 4.708}, "sites": [["V", "1a", 0, 0, 0], ["V", "4k", 0.253, 0.5, 0.2497], ["Cr", "1d", 0, 0, 0.5], ["Ge", "2g", 0, 0.5, 0.7508]], "relaxed_in": "r²SCAN", "starting_structure": "a calculated one from the Open Quantum Materials Database"}, "ground_state": {"method": "r²SCAN", "program": "dft", "energy_above_hull_meV_per_atom": 8, "magnetic_order": "antiferromagnetic"}, "notes_on_the_results": {"notes": ["By Löwdin's projections, V1's d orbitals hold 4.01 electrons, and dxy + dx²−y² − (dxz + dyz)/2 − dz² is −0.04, with z along the axis of Vzz; V2's d orbitals hold 4.05 electrons, and dxy + dx²−y² − (dxz + dyz)/2 − dz² is −0.08, with z along the axis of Vzz. These counts move charge from anions to cations, so they compare only between sites with like neighbours, and to about 0.03 electron. A positive imbalance makes Vzz more positive, but uneven p orbitals, which aren't counted, often outweigh it.", "At Cr and Ge, a coarser mesh of k-points may change the gradient by up to a quarter, or by 0.04 × 10²¹ V/m² where it is small.", "Where the asymmetry is near 1, Vzz's sign and axis say little."]}, "run_times": {"this_property": ["r²SCAN single point with electric field gradients, 2 runs (16 atoms, spin-polarised): 59 s (432 k-points) and 1.7 min (882 k-points) on 16 vCPUs (AMD EPYC).", "r²SCAN single point (16 atoms, 432 k-points, spin-polarised): 77 s on 16 vCPUs (AMD EPYC).", "Together these used 64 vCPU-minutes."]}}